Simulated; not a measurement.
{"formula": "GeNb2Te4", "space_group": "P2_1/c", "property": "point defect", "of": {"defect": "F on Te's site", "site": ["Te", "4e", 0.4447, 0.241, 0.1182]}, "method": {"name": "r²SCAN+rVV10 supercell at one k-point, searched from several starting structures in PBEsol, corrected for its size, and set against HSE06's band edges", "program": "VASP 6.6.1, with our DFT code for the band edges and the permittivity, and pydefect 0.10.1 for the correction", "known_error": "Twenty donors' levels were 0.15 eV from measured ones on average, but the seven deeper than 0.1 eV were 0.4 off and the worst 1.4; formation energies were 0.5 eV off for Schottky and Frenkel pairs, nearly all in halides, and a like calculation of neutral oxygen vacancies was 0.8 eV off; those tests had no host whose gap r²SCAN closes."}, "notes": ["F₂ is taken as no richer than at 1000 K and 1 bar, and all else is at 0 K.", "Only the nearest neighbours are listed, so longer bonds may be left out."], "caution": "Some of these results are doubtful; see the notes after them.", "structure": {"cell": {"a": 6.483, "b": 7.947, "c": 15.053, "beta": 107.4}, "sites": [["Ge", "4e", 0.25, 0.1253, 0.2495], ["Nb", "4e", 0.144, 0.715, 0.7499], ["Nb", "4e", 0.3558, 0.0344, 0.7503], ["Te", "4e", 0.0564, 0.011, 0.3813], ["Te", "4e", 0.1266, 0.5112, 0.3819], ["Te", "4e", 0.3733, 0.7387, 0.1185], ["Te", "4e", 0.4447, 0.241, 0.1182]], "relaxed_in": "r²SCAN+rVV10", "starting_structure": "a calculated one from the Materials Project"}, "values": {"host_band_gap_eV": 0.24, "stable_charges": [0, -1], "transition_levels": [{"charges": "0/-1", "above_valence_band_eV": 0.12, "below_conduction_band_eV": 0.12}], "formation_energy_with_fermi_level_at_valence_band_top_eV": {"+1": 1.93, "0": 1.78, "-1": 1.91}, "formation_energy_with_fermi_level_in_mid_gap_eV": 1.78, "growth_for_these_energies": {"favours_the_defect": "most", "chemical_potentials_from_elements_at_0_K_eV": {"F": -3.82, "Te": -0.41}, "in_equilibrium_with": ["elemental Ge", "solid Nb₂F₅ from the Materials Project", "solid NbGe₂ from the Materials Project"]}, "unpaired_electrons": {"0": 1, "-1": 0}}, "ground_state": {"method": "r²SCAN+rVV10", "program": "our DFT code", "energy_above_hull_meV_per_atom": 0, "magnetic_order": "none"}, "notes_on_the_results": {"notes": ["Charges from +1 to −1 were calculated, in a supercell of 56 atoms whose images lie 10.3 Å apart. There, at one mean-value k-point, away from Γ, VASP relaxed 14 defect structures with PBEsol, and then, with r²SCAN+rVV10, the best at each charge that the defect held. A relaxation stops, often at its first step in the second functional, once it is predicted to gain under 4 meV more in the first or 8 meV in the second, and that gain is counted. One that runs out of steps may have up to 50 meV left. The size correction (after Kumagai and Oba) uses a static permittivity of 10 to 24 by axis, from our DFT code's perturbation theory with r²SCAN. That functional gives this crystal a direct gap of only 0.33 eV, so the permittivity is a rough one, from a coarse k-mesh that avoids the points of high symmetry. Of three sites it is on the one that is lowest at a charge of +1, by 0.00 and 0.03 eV in PBEsol. Its other charges were started only there, and on another site its levels may differ. Of the four sites that Te has, only three were calculated.", "Aligned by the mean electrostatic potential, HSE06's valence-band top lies 0.07 eV below r²SCAN+rVV10's, and its conduction-band bottom 0.06 eV above r²SCAN+rVV10's, whose gap is 0.10 eV with the supercell's settings. Spin–orbit coupling is left out, and may narrow that gap by up to a few tenths of an eV. Unless it is said below, a deep level stays put while those edges move, so its depth changes by that edge's shift.", "No positive state was found to be stable in the gap (though the crossing (+1/0) lies only 0.15 eV inside the valence band).", "At a charge of 0, with one unpaired electron and 59% of the atoms' spin on three Nb, it has 2 Nb at 2.21 Å, 1 Ge at 2.85 Å and 1 Te at 3.30 Å, where Te had 1 Ge at 2.80 Å, 3 Nb at 2.83 to 2.98 Å and 1 Te at 3.33 Å (of which 1 Nb is now 3.21 Å away), and lies 0.9 Å off the site. At a charge of −1, it has 2 Nb at 2.21 Å, 1 Ge at 2.86 Å and 1 Te at 3.32 Å, where Te had 1 Ge at 2.80 Å, 3 Nb at 2.83 to 2.98 Å and 1 Te at 3.33 Å (of which 1 Nb is now 3.35 Å away), and lies 0.9 Å off the site.", "The remaining notes are on the crystal's structure and ground state.", "The ground state's band edges weren't searched for again with spin–orbit coupling, so its gap with that may be too wide.", "In r²SCAN+rVV10, a gap as narrow as this crystal's is often half the real one, or less."]}, "run_times": {"this_property": ["Our DFT code, r²SCAN single point, 2 runs (28 atoms): 11 s (18 k-points) and 24 s (60 k-points) on 16 vCPUs.", "Our DFT code, r²SCAN single point with band energies, 2 runs (28 atoms, 36 k-points): 84 s (bands at 14 k-points) and 2.0 min (bands at 92 k-points) on 4 vCPUs (Intel Xeon).", "Our DFT code, HSE06 single point with band energies, 2 runs (28 atoms, 16 k-points): 5.4 min (bands at 1 k-point) and 6.4 min (bands at 5 k-points) on 32 vCPUs (AMD EPYC).", "Our DFT code, HSE06 single point (28 atoms, 16 k-points): 6.3 min on 32 vCPUs (AMD EPYC).", "Our DFT code, r²SCAN single point with band energies (28 atoms, 30 k-points, bands at 4 k-points): 15 s on 16 vCPUs (AMD EPYC).", "Our DFT code, r²SCAN DFPT permittivity and Born charges with their ground state (28 atoms, 18 k-points): 22 min on 16 vCPUs (AMD EPYC).", "Our DFT code, r²SCAN DFPT Γ-point phonons with their ground state (28 atoms, 18 k-points): 3.6 h on 16 vCPUs (AMD EPYC).", "pydefect, finite-size charge corrections, 12 runs: 2 to 3 s each on 4 vCPUs (AMD EPYC), summing to 27 s.", "Its runs, timed or not, include those on the perfect crystal, and any on an element, but not those behind its hull of competing phases."]}}